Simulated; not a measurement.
{"formula": "TlAgZrSe3", "space_group": "P2_1/m", "property": "Bader charges", "method": {"name": "r²SCAN+rVV10, with Bader's analysis of the density", "program": "our DFT code", "known_error": "In our tests on over 100 crystals, our DFT code's and VASP's mean charges of an element differed by 0.01 e in the median, and by about 0.3 e at most, in perchlorates, where our DFT code's match a calculation with all the electrons."}, "notes": ["Sites are numbered by element in the order of the structure's list, and are given only where an element's atoms differ by 0.05 e or more.", "A Bader charge is not an oxidation state: in a salt it's usually smaller, and in an alloy it also counts how the atoms share the space.", "Our own script averages the atoms' charges, and gives any maximum of the density on a bond between two like atoms of a non-metal or metalloid to those atoms.", "The values leave out spin–orbit coupling.", "The remaining notes are on the crystal's structure and ground state.", "r²SCAN+rVV10 puts Cu's and Ag's filled d levels too high, so such a compound's gap is typically 0.6 to 1.1 eV too narrow, and can close."], "structure": {"cell": {"a": 8.072, "b": 3.931, "c": 10.088, "beta": 108.96}, "sites": [["Tl", "2e", 0.2365, 0.25, 0.2008], ["Ag", "2e", 0.4348, 0.25, 0.8938], ["Zr", "2e", 0.8061, 0.25, 0.3409], ["Se", "2e", 0.4108, 0.25, 0.6308], ["Se", "2e", 0.7768, 0.25, 0.0712], ["Se", "2e", 0.9464, 0.25, 0.6291]], "relaxed_in": "r²SCAN+rVV10", "starting_structure": "a calculated one from the Open Quantum Materials Database"}, "values": {"mean_charges_e": {"Tl": 0.61, "Ag": 0.18, "Zr": 2.02, "Se": -0.93}, "charges_of_unlike_sites_e": {"Se1": -0.92, "Se2": -0.81, "Se3": -1.07}, "mean_basin_volumes_Å3": {"Tl": 29.4, "Ag": 18.8, "Zr": 13.5, "Se": 29.9}}, "ground_state": {"method": "r²SCAN+rVV10", "program": "our DFT code", "energy_above_hull_meV_per_atom": 0, "magnetic_order": "none"}, "run_times": {"this_property": ["Our DFT code, r²SCAN+rVV10 single point with Bader charges (12 atoms, 120 k-points): 20 s on 16 vCPUs (Intel Xeon)."]}}